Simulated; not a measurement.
{"formula": "Pd9Pt2Sb", "space_group": "P4/mmm", "property": "magnetic ground state among collinear orders", "method": {"name": "r²SCAN", "program": "dft", "known_error": "On metals with no moment on V to Ni or in an f shell in our tests, it told rightly whether a magnet has a net moment or is an antiferromagnet in 4 of 7, gave moments to 7 of 18 that have no magnetic order, and made weak magnets' moments several times too large. Its competing phases and elements may have used any of our builds. Put on one zero, their energies agreed within 0.13 meV per atom in nine of ten, but about one magnetic run in fifty ended in another state."}, "notes": ["The moments are spins alone, and a site's is that within a sphere whose radius is about 0.4 of its atom's shortest bond.", "A label such as Pd2 counts that element's sites, in the structure's order.", "The values with spin–orbit coupling rest on a further run, with no atom moved and the spins started along c. All the others leave it out.", "The magnetic orders were compared without spin–orbit coupling, which is strong on Pt, and can change which is lowest."], "caution": "Some of these results are doubtful; see the notes after them.", "values": {"magnetic_order": "antiferromagnetic", "kind_of_order_is_decided_in_this_method": false, "net_moment_μB_per_formula_unit": 0.0, "site_moments_μB": {"Pd2": [0.35, -0.35], "Pd3": [0.24, -0.24], "Pd4": [0.07, -0.07], "Pt": [0.32, -0.32]}, "with_spin_orbit": {"sizes_of_spin_moments_μB": {"Pd": 0.03, "Pt": 0.07}}, "without_it_on_the_same_k_points": {"sizes_of_spin_moments_μB": {"Pd": {"from": 0.0, "to": 0.33}, "Pt": 0.32}}, "list_of_orders": [{"order": "parallel spins", "energy_meV_per_magnetic_atom": 0}, {"order": "the ground state's order (spins opposed in all of the Pd3–Pd3 pairs at 7.78 Å)", "energy_meV_per_magnetic_atom": 0.0}, {"order": "no moments", "energy_meV_per_magnetic_atom": 5.0}]}, "structure": {"cell": {"a": 3.973, "c": 11.686}, "sites": [["Pd", "1a", 0, 0, 0], ["Pd", "2e", 0, 0.5, 0.5], ["Pd", "2g", 0, 0, 0.3341], ["Pd", "4i", 0, 0.5, 0.1685], ["Pt", "2h", 0.5, 0.5, 0.3384], ["Sb", "1c", 0.5, 0.5, 0]], "relaxed_in": "r²SCAN", "starting_structure": "a calculated one from the Alexandria database"}, "ground_state": {"method": "r²SCAN", "program": "dft", "energy_above_hull_meV_per_atom": 25}, "notes_on_the_results": {"notes": ["By their coarse meshes of k-points, the list's energies can be several meV off.", "The magnetic order is undecided, since the lowest states are too close to rank with confidence. One of them has a net moment of 2.0 μB per formula unit, and the values are for another. Spins are parallel out to 7.42 Å, and opposed in all of the Pd3–Pd3 pairs at 7.81 Å and in all of the Pt–Pt pairs at 7.91 Å. The spins form (001) layers 1.9 to 7.9 Å apart, three up and three down. DFT often gives a metal weak moments that the real one lacks, so this one's may not be real.", "This is the lowest state found from 36 collinear starts. The list's distances and energies, per magnetic atom, are from rougher runs with fewer k-points, on the structure relaxed from parallel spins. With the two compared states relaxed and with the full k-points, this state lies 0.4 meV per magnetic atom below parallel spins. The atoms that count as magnetic here are 4/9 of the Pd and all of the Pt.", "Spin–orbit coupling takes the ground state's density of states at the Fermi level from 0.99 to 1.22 per eV per atom. So large a change may come from a sharp peak, and is then unreliable."]}}